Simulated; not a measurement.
{"formula": "CsNpF5", "space_group": "C2/c", "property": "magnetic ground state among collinear orders", "method": {"name": "r²SCAN", "program": "dft", "known_error": "On compounds of Ce, Yb and the actinides in our tests, it told rightly whether a magnet has a net moment or is an antiferromagnet in 29 of 41, and gave moments to 30 of 43 that have no magnetic order."}, "notes": ["The moments are spins alone, and a site's is that within a sphere whose radius is about 0.4 of its atom's shortest bond.", "The values with spin–orbit coupling rest on a further run, with no atom moved and the spins started along c. All the others leave it out. A small change in an actinide's spin doesn't show that the coupling matters little.", "A partly filled 5f shell has several states in r²SCAN, and a calculation can end in one that is up to 0.1 eV per atom above the lowest, with another gap and another ranking of the magnetic orders.", "The moments on neptunium are the spins alone, without the orbital moment, which opposes the spin and is usually as large or larger. The real moments on neptunium, and their order, may be quite different, or they may vanish.", "r²SCAN puts the filled 5f levels of neptunium too high and the empty ones too low, so the real gap may be much wider than r²SCAN's, as it was by 1.5 to 2 eV in our tests of three dioxides."], "caution": "Some of these results are doubtful; see the notes after them.", "values": {"magnetic_order": "antiferromagnetic", "kind_of_order_is_decided_in_this_method": true, "net_moment_μB_per_formula_unit": 0.0, "site_moments_μB": {"Np": [2.52, -2.52]}, "with_spin_orbit": {"sizes_of_spin_moments_μB": {"Np": 2.4}}, "without_it_on_the_same_k_points": {"sizes_of_spin_moments_μB": {"Np": 2.52}}, "list_of_orders": [{"order": "the ground state's order (spins opposed in all of the Np–Np pairs at 4.56 Å and none at 6.89 Å)", "energy_meV_per_magnetic_atom": -1.6}, {"order": "spins opposed in all of the Np–Np pairs at 4.56 Å and all at 6.89 Å", "energy_meV_per_magnetic_atom": -1.5}, {"order": "spins opposed in half of the Np–Np pairs at 4.56 Å and none at 6.89 Å", "energy_meV_per_magnetic_atom": -1.0}, {"order": "spins opposed in half of the Np–Np pairs at 4.56 Å and all at 6.89 Å", "energy_meV_per_magnetic_atom": -0.7}, {"order": "parallel spins", "energy_meV_per_magnetic_atom": 0}]}, "structure": {"cell": {"a": 11.011, "b": 8.293, "c": 9.119, "beta": 113.41}, "sites": [["Cs", "4e", 0, 0.4898, 0.25], ["Np", "4a", 0, 0, 0], ["F", "4e", 0, 0.0154, 0.25], ["F", "8f", 0.0033, 0.2582, 0.9919], ["F", "8f", 0.2088, 0.0048, 0.6008]], "relaxed_in": "r²SCAN", "starting_structure": "a calculated one from the Alexandria database"}, "ground_state": {"method": "r²SCAN", "program": "dft", "energy_above_hull_meV_per_atom": 66}, "notes_on_the_results": {"notes": ["By their coarse meshes of k-points, the list's energies can be several meV off.", "The crystal lies 66 meV per atom above another structure of this formula, one built by analogy with a form of CsThF₅, in space group C2/c too but with its atoms arranged differently.", "Spins are opposed in all of the Np–Np pairs at 4.56 Å. The spins form alternating (001) layers, 4.2 Å apart. The pairs that F bridges at over 140° are Np–F–Np at 4.56 Å (174°), all opposed.", "This is the lowest state found from seven collinear starts. The list's distances and energies, per Np, are from rougher runs with fewer k-points, on the structure relaxed from parallel spins. With the two compared states relaxed and with the full k-points, this state lies 1.6 meV per Np below parallel spins. The list leaves out further states, from +0.1 up."]}}